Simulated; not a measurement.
{"formula": "MgZn7O8", "space_group": "P3m1", "property": "Pockels effect", "method": {"name": "r²SCAN perturbation theory for χ⁽²⁾, the Raman tensors, the Born charges and the vibrations at Γ, in a clamped cell at 0 K and at low optical frequency", "program": "The DFT code, with our own scripts for combining those by Veithen, Gonze and Ghosez's formula", "known_error": "In our tests on ten bulk crystals with gaps over 1.5 eV in r²SCAN, a main entry was typically 16% from the measured one and 0.6 to 1.3 times it, but three or four times off against films of AlN and GaN, and other entries were rougher."}, "notes": ["r is in Voigt's notation, with x along a and z along c. Symmetry gives the entries that aren't listed, and all change sign in the inverted crystal.", "Each largest value is over all polarisations of the light and directions of the field. The field's sense, which isn't given, is the one that makes r positive, and its parts' signs follow that.", "A field E changes the refractive index n by −n³rE/2.", "r²SCAN can make the gap of an oxide of Zn far too narrow and the electrons' response too large, as in our tests it made ZnO's d₃₃ three times what Zu et al. (arXiv:2304.14532) measured.", "The remaining notes are on the crystal's structure and ground state.", "The gap of an oxide of Zn, Cd, In or tetravalent Sn in r²SCAN is often half the real one."], "values": {"largest_r_pm_per_V": 3.71, "largest_n3r_pm_per_V": 30.7, "largest_n3r_over_the_permittivity_along_the_field_pm_per_V": 3.38, "of_the_largest_r": {"light_polarised": "along c", "field": "along c", "electrons_part_pm_per_V": 3.75, "ions_part_pm_per_V": -0.04, "clamped_permittivity_along_the_field": 9.07, "vibrations_that_give_most": [{"frequency_cm-1": 459, "part_pm_per_V": 0.07, "kinetic_energy": "83% on O and 11% on Mg"}, {"frequency_cm-1": 202, "part_pm_per_V": -0.06, "kinetic_energy": "75% on Zn, 14% on Mg and 11% on O"}, {"frequency_cm-1": 498, "part_pm_per_V": 0.04, "kinetic_energy": "88% on O"}]}, "r_pm_per_V": {"r33": 3.71, "r13": -1.78, "r51": -1.5, "r22": 0.11}, "electrons_parts_pm_per_V": {"r33": 3.75, "r13": -1.42, "r51": -1.4, "r22": 0.23}, "ions_parts_pm_per_V": {"r33": -0.04, "r13": -0.37, "r51": -0.1, "r22": -0.12}, "refractive_indices_for_light_polarised": {"across c": 2.01, "along c": 2.023}}, "structure": {"cell": {"a": 6.478, "c": 5.199}, "sites": [["Mg", "1a", 0, 0, 0], ["Zn", "1b", "1/3", "2/3", 0.4987], ["Zn", "3d", 0.5007, 0.4993, 0.998], ["Zn", "3d", 0.8332, 0.1668, 0.5005], ["O", "1a", 0, 0, 0.3792], ["O", "1b", "1/3", "2/3", 0.8799], ["O", "3d", 0.5001, 0.4999, 0.3796], ["O", "3d", 0.8342, 0.1658, 0.8809]], "relaxed_in": "r²SCAN", "starting_structure": "a calculated one from the Materials Project"}, "ground_state": {"method": "r²SCAN", "program": "dft", "energy_above_hull_meV_per_atom": 12, "magnetic_order": "none"}, "notes_on_the_results": {"notes": ["The electrons' response keeps r²SCAN's own gap, which is about 1.5 eV on its k-mesh, though a mesh can miss the band edges. The cell is clamped, as above its acoustic resonances, so the part that a piezoelectric strain adds is left out.", "The product n³r is largest for about the same light and field as r.", "The ratio of n³r to the clamped permittivity along the field is largest for about the same light and field as r."]}, "run_times": {"this_property": ["r²SCAN DFPT Raman tensors and χ⁽²⁾ with their ground state (16 atoms, 80 k-points, 252-point k-mesh for the density and further k-points of its own for the field's response): 4.6 min on 16 vCPUs (AMD EPYC).", "r²SCAN DFPT Γ-point phonons, permittivity and Born charges with their ground state (16 atoms, 150 k-points, further k-points of its own for the field's response): 1.8 min on 16 vCPUs (Intel Xeon).", "Together these used 1.7 vCPU-hours."]}}